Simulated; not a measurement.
{"formula": "Ca2Au6Ge3", "space_group": "P-62m", "property": "phonon-limited electrical resistivity", "method": {"name": "Harmonic phonons and their coupling to the electrons by linear response in PBEsol, with spin–orbit coupling, and then the Boltzmann equation, whose result our own script scales to the converged plasma energy", "program": "dft", "known_error": "In our tests on 16 heavy metals it gave 0.6 to 1.3 times the measured resistivities, and typically 0.85 times."}, "notes": ["The mesh of phonons stands for a supercell 13 Å wide. The electrons' smearing of 0.4 eV, with which the phonons were calculated, can hide a weak charge-density wave. For the sums over the Fermi surface, the phonons and their coupling were interpolated onto a much denser mesh.", "The resistivity that is given without an axis is the inverse of the conductivity's mean over directions, the mean free path is a mean too, and the plasma energy a root mean square.", "In our tests on 19 superconductors, which were without spin–orbit coupling, λ in PBEsol missed the value inferred from experiment by a factor of 1.4 on average.", "It's in PBEsol since we don't run r²SCAN's linear response with spin–orbit coupling."], "caution": "Some of these results are doubtful; see the notes after them.", "structure": {"cell": {"a": 7.697, "c": 4.44}, "sites": [["Ca", "2c", "1/3", "2/3", 0], ["Au", "3f", 0.2122, 0, 0], ["Au", "3g", 0.6867, 0, 0.5], ["Ge", "3g", 0.3643, 0, 0.5]], "relaxed_in": "r²SCAN", "starting_structure": "a calculated one from the Alexandria database"}, "values": {"resistivity_300K_microohm_cm": 56, "resistivity_by_axis_300K_microohm_cm": {"a": 100, "c": 30}, "resistivity_rise_300K_percent_per_K": 0.34, "resistivity_77K_microohm_cm": 12, "resistivity_of_8nm_wire_along_best_of_three_axes_300K_microohm_cm": 37, "current_weighted_mean_free_path_300K_nm": 5.1, "drude_lifetime_300K_fs": 7.3, "electronic_thermal_conductivity_by_wiedemann_franz_300K_W_per_m_K": 13, "plasma_energy_eV": 3.4, "plasma_energy_by_axis_eV": {"a": 2.5, "c": 4.8}, "root_mean_square_fermi_speed_1e6_m_per_s": 0.51, "states_of_both_spins_at_fermi_level_per_eV_per_atom": 0.35, "electron_phonon_coupling_lambda": 0.67, "transport_electron_phonon_coupling": 0.66, "phonon_energy_below_which_half_of_the_transport_coupling_lies_meV": 5.7, "phonon_energy_below_which_half_of_the_resistivity_at_77K_lies_meV": 5.5}, "ground_state": {"method": "r²SCAN", "program": "dft", "energy_above_hull_meV_per_atom": 26, "magnetic_order": "none"}, "notes_on_the_results": {"notes": ["The values aren't for the structure given, but for the one to which it relaxes again in PBEsol without spin–orbit coupling, where its volume is 2.8% smaller.", "The density of states is averaged over much less than 0.1 eV, and a mean over that range differs from it.", "In μΩ cm, the resistivity is 1207 times the transport coupling, λ_tr, over the square of the plasma energy in eV, times 0.99 for how fully 300 K excites the phonons, and times 0.85 for the rest: the current favours the states that scatter least, and the bands change within kT of the Fermi level. The rise with temperature and the value at 77 K are by Ziman's formula, which at 77 K lay 10 to 80% above the full Boltzmann equation in our tests.", "The wire is a square one along c, the best of three directions at right angles, whose walls scatter every electron diffusely. Wires in other directions may differ: in our two tests on cubic metals, they gave up to 7% more in NiAl, and about twice as much in ReO₃.", "The mean free path isn't scaled to the converged plasma energy, and its convergence with the mesh for the Fermi surface wasn't checked. With an eighth of the points on the mesh for the Fermi surface, the resistivity comes out within 1%, and the wire's differs by under 1%. The density of states on the mesh for the Fermi surface is 6% above the converged one, so λ is probably about as much too high. The figure that is given for the states at the Fermi level is the converged one, and not the mesh's. There were 2 runs, in which the phonons' mesh, the k-points and the Fermi surface's mesh stood for supercells of the following widths. At 13, 39 and 105 Å, the Fermi surface wasn't well resolved, and λ was 0.67. The run at 13, 39 and 158 Å gave this result. The phonons' own mesh wasn't refined. At q = (0, 0, 0.5) and q = (0.5, 0, 0.5) in the reciprocal axes of the cell that is given, where a distortion would double the primitive cell, the phonons are merely interpolated, so an instability there could be missed."]}, "run_times": {"this_property": ["PBEsol single point, 2 runs (11 atoms): 12 s (45 k-points) and 36 s (539 k-points) on 4 vCPUs (Intel Xeon).", "PBEsol relaxation (11 atoms, 225 k-points, 6 steps): 51 s on 4 vCPUs (Intel Xeon).", "PBEsol+SOC DFPT electron–phonon coupling with its ground state, Boltzmann resistivity and Eliashberg equations, 2 runs (11 atoms, 324 k-points, 12-point q-mesh): 66 min (6,144-point fine k- and q-mesh) and 89 min (20,736-point fine k- and q-mesh) on 60 vCPUs (Intel Xeon).", "Together these used 155 vCPU-hours."]}}